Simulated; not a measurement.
{"formula": "Mg4Bi", "space_group": "I4/m", "property": "plasma frequency and Fermi velocity", "method": {"name": "r²SCAN", "program": "The DFT code and BoltzTraP2 26.3.1", "known_error": "In our tests on 28 metals, its plasma frequencies missed the measured ones by 13% in the median and were mostly too high, most of all in the magnets Fe and FeSn, at 1.7 and 2.6 times the measured."}, "notes": ["BoltzTraP2 interpolated the bands from 644 irreducible k-points. The sums over the Fermi surface are at 300 K, without spin–orbit coupling. The plasma frequency is Drude's, unscreened. All electrons are taken to have one mean free path λ, which isn't calculated. Correlations that make electrons heavier are left out."], "values": {"plasma_frequency_eV": 6.09, "rms_fermi_velocity_1e5_m_per_s": 10.4, "resistivity_times_mean_free_path_1e-16_ohm_m2": 14.4, "lowest_plasma_frequency_eV": 6.08, "highest_plasma_frequency_eV": 6.1, "resistivity_times_mean_free_path_along_best_axis_1e-16_ohm_m2": 14.3, "resistivity_times_mean_free_path_along_worst_axis_1e-16_ohm_m2": 14.5}, "structure": {"cell": {"a": 7.363, "c": 4.417}, "sites": [["Mg", "8h", 0.1939, 0.399, 0], ["Bi", "2a", 0, 0, 0]], "relaxed_in": "r²SCAN", "starting_structure": "a calculated one from the Alexandria database"}, "ground_state": {"method": "r²SCAN", "program": "dft", "energy_above_hull_meV_per_atom": 104, "magnetic_order": "none"}, "notes_on_the_results": {"notes": ["The plasma frequency is 6.10 eV in the ab plane and 6.08 along c, with a root mean square of 6.09. On their own k-mesh, these sums have 0.31 states per eV and atom at the Fermi level.", "The resistivity times λ is 14.3 × 10⁻¹⁶ Ω m² in the ab plane and 14.5 along c, with a harmonic mean of 14.4."]}, "run_times": {"this_property": ["r²SCAN single point with band energies, 4 runs (5 atoms, 360 k-points): from 9 s (bands at 112 k-points) to 24 s (bands at 320 k-points) on 4 vCPUs (AMD EPYC), summing to 72 s.", "r²SCAN single point with band energies (5 atoms, 360 k-points, bands at 644 k-points): 7 s on 16 vCPUs (AMD EPYC).", "BoltzTraP2, band interpolation and Boltzmann transport, 3 runs (5 atoms, 4 bands): from 10 s (112 irreducible k-points) to 12 s (644 irreducible k-points) on 4 vCPUs (AMD EPYC), summing to 34 s.", "Together these used 8.9 vCPU-minutes."]}}